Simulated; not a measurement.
{"material": "amorphous Si₂N₂O", "defect": "Sb in place of Si", "method": "These results are calculated by density functional theory, in the hybrid HSE06 unless a key names another functional. The film is modelled by 6 periodic cells, with no surface, which were chosen from 32 for a low energy, a wide gap and few dangling bonds. First the learned potential PET-MAD-S 1.6 quenched 1 from the melt at about 60 K/ps, with springs to keep hot anions from pairing; learned NEP potentials quenched 5 from the melt at about 4 K/ps and a chosen density, with springs against gas molecules, and the learned PET-MAD-S 1.6 annealed those. r²SCAN then aged each by keeping whichever of over 100 local disturbances lowered it, and r²SCAN+rVV10 relaxed it to zero stress. Plain r²SCAN then relaxed its atoms once more. Each site is a random Si atom of a cell. The film only relaxes about the defect, and isn't melted or annealed with it, so an impurity that was there during growth may be bonded otherwise. Our plane-wave PAW DFT code relaxed each charge at fixed volume and spin, first in r²SCAN (500 eV) from distorted starts and from the neighbouring charges' structures, and then in HSE06 (450 eV) from the best of those, at the k-point (¼, ¼, ¼), with Γ too for the band edges. Spin–orbit coupling and zero-point motion are left out. Charged cells have Kumagai and Oba's correction, and vertical levels that of Gake et al., both in our own code, with the film's dielectric constants from perturbation theory in r²SCAN, at Γ in one to three of its cells.", "known_error": "In our tests, mostly on vacancies, H and main-group guests in oxides and nitrides, a site's thermodynamic level in HSE06 moved by 0.05 eV in VASP at the same structures (root mean square), by 0.2 in a cell four times as large, and by 0.2 with 60% more starts, which moved a mean of six sites by 0.1. Most hardly moved, and a few by 1 eV or more. Those starts moved HSE06's vertical levels by 0.4 eV, and formation energies in both HSE06 and r²SCAN by 0.2, apart from two sites in Si₃N₄. Where we compared them, HSE06's gaps of such cells lay from about 1.5 eV under measured ones (SiO₂ and AlN) to about 1 over (Nb₂O₅), so whether a level near an edge is in a real film's gap isn't settled.", "check_against_measurements": "We found no measured level of an identified defect in an amorphous nitride. In HSE06, eleven vertical levels in amorphous oxides were 0.9 eV from measured absorption, photoemission and detrapping energies (root mean square), which misses our bar of 0.6, though an absorption also has the attraction that these leave out. The error in a change was 1.2 eV, against 2.1 for predicting none. HSE06's thermodynamic levels in two silicate glasses failed against redox potentials in melts: under 80% of pairs were in order, and changes were worse than predicting none. A melt compensates each charge and these cells don't, and the errors follow the defect's charge, by about 1 eV for each unit.", "definitions": "A level is the Fermi level at which two relaxed charges are equal in energy, whatever barrier lies between them. A vertical level keeps the atoms of its first charge, and has no attraction between electron and hole. Each method's edges are its own highest filled and lowest empty levels of the same cell with nothing added. They can be tail states, and they and the film's own traps can lie on the miscoordinated atoms that a fast quench leaves. U is the level at which a charge gains an electron less that at which it loses one. It is given only at sites where every carrier is on or beside the defect, and the spin on the Sb changes in both steps with no bond between anions made or broken, so its mean needn't be the difference of the mean levels. A carrier counts as spread if under about half of it lies in a sphere of 15 atoms' volume. So small a cell can't hold a shallow, hydrogen-like state. A state with no unpaired electron is spin-restricted. Each method has its own state of each charge, which is the lowest that it found, except that one with a spread carrier has to be 0.7 eV lower to count, and one with a carrier trapped elsewhere 0.5 eV. Charges that weren't tried can be lower, as the film itself can trap further carriers. A bond is any contact within 0.45 Å of the covalent radii's sum that no third atom bridges at over 80°. Formation energies have the Fermi level at the method's own valence edge, and exchange atoms with rhombohedral Sb and Si. They leave out what the glass itself gained, where undoing the defect shows a gain. If the Sb held all the change, its formal valence would be the charge plus 4. An atom's spin or share is that in its Voronoi cell.", "charges_tried": ["+1", "0", "−1"], "site": "3 of 6", "place_angstrom": [1.69, 7.78, 10.83], "bonds_of_the_Si_that_was_there_in_r2scan": "O at 1.66, N at 1.72, N at 1.72, N at 1.73 Å", "the_host_cells_atoms_by_number_of_bonds_in_r2scan": {"N": {"2": 1, "3": 42, "4": 1}, "O": {"2": 22}, "Si": {"4": 44}}, "structure_before_relaxing_made_from_the_r2scan_host": {"lattice_angstrom": [[10.882, 0.043, 0.028], [0.043, 10.531, -0.112], [0.028, -0.112, 10.928]], "positions_angstrom": {"N1": [3.54, 1.75, 7.59], "N2": [4.37, 1.35, 4.31], "N3": [6.91, 5.54, 5.62], "N4": [8.77, 7.48, 9.7], "N5": [7.25, 0.51, 3.97], "N6": [9.35, 7.92, 1.51], "N7": [2.83, 6.59, 3.69], "N8": [6.58, 8.0, 3.61], "N9": [4.87, 3.47, 5.88], "N10": [1.33, 0.74, 10.61], "N11": [2.66, 8.43, 6.0], "N12": [3.5, 10.51, 1.54], "N13": [9.22, 5.3, 0.28], "N14": [0.47, 10.29, 5.78], "N15": [8.69, 10.05, 10.65], "N16": [6.85, 6.48, 1.31], "N17": [10.92, 7.11, 3.71], "N18": [3.89, 5.09, 1.37], "N19": [2.04, 6.16, 10.32], "N20": [1.95, 9.88, 8.11], "N21": [6.34, 1.31, 6.62], "N22": [5.47, 5.63, 9.98], "N23": [1.88, 7.98, 1.6], "N24": [10.77, 5.55, 8.6], "N25": [2.93, 4.0, 3.85], "N26": [4.69, 7.68, 1.34], "N27": [8.09, 1.67, 8.77], "N28": [4.8, 7.43, 5.56], "N29": [6.72, 2.89, 4.08], "N30": [7.58, 9.65, 8.17], "N31": [2.05, 2.85, 5.73], "N32": [10.25, -0.04, 8.55], "N33": [5.35, 5.42, 3.75], "N34": [8.02, 5.11, 8.52], "N35": [9.54, 5.86, 6.01], "N36": [0.86, 2.49, 1.92], "N37": [0.3, 8.65, 10.29], "N38": [3.69, 9.12, 3.49], "N39": [1.55, 3.73, 10.6], "N40": [7.3, 3.44, 10.73], "N41": [10.88, 4.27, 4.09], "N42": [4.73, 9.72, 7.41], "N43": [5.84, 3.13, 8.7], "N44": [8.96, 3.05, 2.29], "O45": [6.29, 0.71, 10.39], "O46": [0.34, 7.77, 7.07], "O47": [1.95, 0.72, 3.89], "O48": [6.03, 8.27, 9.91], "O49": [2.86, 8.91, 10.51], "O50": [10.34, 1.63, 4.09], "O51": [3.95, 7.26, 8.25], "O52": [1.28, 5.48, 6.0], "O53": [9.19, 1.22, 6.46], "O54": [0.64, 2.01, 7.7], "O55": [7.22, 1.41, 1.57], "O56": [8.78, 5.78, 3.1], "O57": [8.95, 8.87, 4.18], "O58": [8.04, 3.49, 6.53], "O59": [10.03, 2.57, 10.71], "O60": [1.28, 5.42, 1.89], "O61": [6.84, 9.31, 5.75], "O62": [6.55, 7.17, 7.9], "O63": [6.74, 9.43, 1.44], "O64": [3.84, 0.51, 9.84], "O65": [0.08, 9.72, 2.98], "O66": [2.2, 4.15, 8.12], "Si67": [9.97, 5.73, 4.25], "Si68": [1.35, 4.88, 9.32], "Si69": [1.44, 6.79, 2.74], "Si70": [4.1, 8.18, 6.9], "Si71": [7.39, 8.16, 8.93], "Si72": [6.05, 1.45, 4.75], "Si73": [6.26, 7.97, 1.94], "Si74": [8.14, 5.13, 6.73], "Si75": [8.88, 3.58, 0.58], "Si76": [2.27, 5.05, 0.65], "Si77": [10.57, 2.9, 3.01], "Si78": [2.83, 0.15, 0.1], "Si79": [5.19, 6.1, 0.76], "Si80": [2.08, 2.7, 7.38], "Si81": [3.43, 8.73, 1.81], "Si82": [6.05, 4.27, 4.82], "Si83": [6.04, 6.73, 4.68], "Si84": [7.97, 2.02, 7.12], "Si85": [0.76, 10.09, 9.39], "Si86": [3.78, 5.25, 3.12], "Si87": [1.28, 9.05, 6.69], "Si88": [0.08, 6.16, 6.92], "Si89": [3.43, 7.88, 4.6], "Si90": [3.47, 0.17, 8.29], "Si91": [5.33, 7.04, 9.05], "Si92": [7.73, 2.02, 2.98], "Si93": [10.62, 0.82, 7.11], "Si94": [6.78, 2.12, 9.77], "Si95": [1.5, 4.24, 4.89], "Si96": [6.36, 10.09, 7.05], "Si97": [6.67, 4.49, 9.46], "Si98": [7.17, 0.12, 0.64], "Si99": [3.39, 0.25, 3.37], "Si100": [0.43, 0.3, 4.22], "Si101": [3.54, 2.79, 4.89], "Si102": [10.03, 8.44, 3.06], "Si103": [8.55, 6.32, 1.54], "Si104": [0.7, 2.42, 0.31], "Si105": [5.05, 2.54, 7.3], "Si106": [9.27, 5.8, 9.52], "Si107": [8.68, 0.1, 9.11], "Si108": [9.56, 8.53, 10.86], "Si109": [7.42, 9.37, 4.25], "Sb110": [1.69, 7.78, 10.83]}}, "gap_in_hse06_ev": 4.23, "gap_in_r2scan_ev": 3.28, "levels": [{"charges": "+1/0", "above_valence_edge_in_hse06_ev": 1.34, "below_conduction_edge_in_hse06_ev": 2.9, "above_valence_edge_in_r2scan_ev": 0.61}, {"charges": "0/−1", "above_valence_edge_in_hse06_ev": 1.71, "below_conduction_edge_in_hse06_ev": 2.52, "above_valence_edge_in_r2scan_ev": 1.15}], "vertical_levels": [{"from_charge": "+1", "to_charge": "0", "above_valence_edge_in_hse06_ev": 2.93, "below_conduction_edge_in_hse06_ev": 1.31}, {"from_charge": "0", "to_charge": "+1", "above_valence_edge_in_hse06_ev": 0.03, "below_conduction_edge_in_hse06_ev": 4.21}, {"from_charge": "0", "to_charge": "−1", "above_valence_edge_in_hse06_ev": 2.97, "below_conduction_edge_in_hse06_ev": 1.26}, {"from_charge": "−1", "to_charge": "0", "above_valence_edge_in_hse06_ev": 0.36, "below_conduction_edge_in_hse06_ev": 3.88}], "u_by_charge_in_hse06_ev": {"0": 0.38}, "states_in_hse06": [{"charge": "+1", "unpaired_electrons": 0, "lowest_of_the_charges_tried_at_fermi_levels": "below 1.34 eV", "formation_energy_in_r2scan_ev": 5.5, "correction_included_in_hse06_ev": 0.46, "bonds_of_the_added_Sb": "O at 1.89, N at 1.91, N at 1.91, N at 1.93 Å", "other_minima": [{"uncorrected_energy_over_this_in_hse06_ev": 1.05, "unpaired_electrons": 2, "carriers": "some trapped elsewhere in the film"}], "unpaired_electrons_tried_in_either_method": [0, 2], "starts": {"HSE06": 2, "r²SCAN": 14}, "largest_force_ev_per_angstrom": 0.016, "relaxed_positions_of_atoms_that_moved_over_0.15_angstrom": {"N19": [2.26, 5.93, 10.2], "N37": [0.18, 8.76, 10.22], "O49": [3.0, 8.98, 10.49], "Si68": [1.35, 4.74, 9.28], "Si76": [2.33, 4.91, 0.67]}}, {"charge": "0", "unpaired_electrons": 1, "carriers": "on or beside the defect", "lowest_of_the_charges_tried_at_fermi_levels": "above 1.34 eV and below 1.71 eV", "formation_energy_in_r2scan_ev": 6.11, "bonds_of_the_added_Sb": "N at 1.97, N at 1.99, O at 2.01, N at 2.04 Å", "atoms_with_most_spin": [{"atom": "Sb110", "spin": 0.35}, {"atom": "N19", "spin": 0.24, "from_the_added_atom_angstrom": 2.0, "bonds": "Si at 1.76, Si at 1.77, Sb at 2.04 Å"}, {"atom": "N37", "spin": 0.2, "from_the_added_atom_angstrom": 2.0, "bonds": "Si at 1.69, Si at 1.71, Sb at 1.99 Å"}], "unpaired_electrons_tried_in_either_method": [1], "starts": {"HSE06": 1, "r²SCAN": 13}, "largest_force_ev_per_angstrom": 0.035, "relaxed_positions_of_atoms_that_moved_over_0.15_angstrom": {"N15": [8.54, 10.09, 10.65], "N19": [2.45, 5.91, 10.18], "N23": [1.84, 8.02, 1.75], "N37": [0.11, 9.0, 10.38], "O49": [2.86, 8.91, 10.67], "Si68": [1.45, 4.77, 9.31], "Si76": [2.41, 4.92, 0.65], "Si85": [0.71, 10.25, 9.37], "Si108": [9.43, 8.63, 10.9], "Sb110": [1.39, 7.54, 10.8]}}, {"charge": "−1", "unpaired_electrons": 0, "carriers": "on or beside the defect", "lowest_of_the_charges_tried_at_fermi_levels": "above 1.71 eV", "formation_energy_in_r2scan_ev": 7.27, "correction_included_in_hse06_ev": 0.08, "bonds_of_the_added_Sb": "N at 2.01, N at 2.01, N at 2.07 Å", "other_minima": [{"uncorrected_energy_over_this_in_hse06_ev": 0.23, "unpaired_electrons": 0}], "unpaired_electrons_tried_in_either_method": [0, 2], "starts": {"HSE06": 2, "r²SCAN": 16}, "largest_force_ev_per_angstrom": 0.036, "relaxed_positions_of_atoms_that_moved_over_0.15_angstrom": {"N12": [3.51, 10.66, 1.54], "N15": [8.54, 10.12, 10.66], "N19": [2.42, 5.96, 10.19], "N37": [0.14, 8.97, 10.38], "N38": [3.68, 9.09, 3.34], "O49": [2.89, 8.98, 10.76], "O55": [7.08, 1.46, 1.59], "O60": [1.43, 5.4, 1.85], "Si68": [1.48, 4.78, 9.3], "Si76": [2.44, 4.94, 0.62], "Si81": [3.31, 8.8, 1.53], "Si98": [7.02, 0.17, 0.64], "Si108": [9.43, 8.65, 10.9], "Sb110": [0.96, 7.22, 10.94]}}]}